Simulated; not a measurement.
{"material": "amorphous Ta₃₈Ga₃₇Ti₂₅ oxide", "family": "optical oxide films and glasses", "design": {"base": "Ti", "second": "Ta", "second_percent": 38, "third": "Ga", "third_percent": 37, "fourth": null, "fourth_percent": 0}, "nominal_atomic_percent": {"Ga": 12.31, "O": 66.72, "Ta": 12.65, "Ti": 8.32}, "method": "One cell of this glass, which learned potentials quenched from the melt and DFT then relaxed. One cell's values scatter about the glass's. Springs kept the hot anions from pairing. So fast a quench leaves more disorder than a real glass has, and the composition may really crystallise or unmix. VASP then calculated the cells in r²SCAN+rVV10 at one k-point, without spin. A learned potential proposes how the ions follow a strain or a field, and directions in which it slides are pinned. That can leave one cell's modulus a fifth too high. The moduli are Voigt's averages, an upper bound. Neighbours are counted within 1.32 times the cation's usual distance to its three nearest anions, and their means are over the cations. The mean bond length averages each kind of bond's median. The formation energy is from the elements' crystals and molecules, with no correction. The electrons' responses are plain r²SCAN's. The spectrum is of independent electrons on a finer mesh, with the empty bands raised by HSE06's shift. Tauc's line is fitted where α is 30,000 to 200,000 per cm, and no gap is given where it ends well below the cells' lowest transitions. The index is at 633 nm, from ε∞ in a finite field, with that spectrum's dispersion.", "check_against_measurements": {"summary": "Against measurements on dense films and bulk glasses of oxides and oxynitrides, this method's mean error, and its root-mean-square error in a change, were: density 1% low and 5% (45 cases); Young's modulus 18% low and 21% (29 cases); index 1% high and 3% (34 cases); dielectric constant κ 3% low and 37% (76 cases); Tauc gap 13% low and 23% (31 cases, and 1 with no value). Over amorphous materials of all sorts, they were 1% high and 2% for 50 bond lengths, and 1% high and 13% for 53 coordination numbers. No formation energy or thermal conductivity was compared.", "properties": {"density": {"bar": "met", "least_change_taken_as_resolved": "12%"}, "Young's modulus": {"bar": "missed, with an error in a change of 21% (23% among films), against a bar of 11% and 64% for predicting no change", "least_change_taken_as_resolved": "26%"}, "refractive index": {"bar": "missed, with an error in a change of 4.1% among films, against a bar of 3.5% and 19% for predicting no change", "least_change_taken_as_resolved": "7%"}, "dielectric constant κ": {"bar": "missed, with an error in a change of 37% (45% among films), against a bar of 15% and 90% for predicting no change", "least_change_taken_as_resolved": "57%"}, "Tauc gap": {"bar": "missed, with an error in a change of 23%, against a bar of 9% and 39% for predicting no change", "least_change_taken_as_resolved": "26%"}, "mean bond length": {"bar": "missed, with an error in a change of 2.7% among films, against a bar of 2% and 22% for predicting no change", "least_change_taken_as_resolved": "4%"}, "mean coordination number": {"bar": "missed, with an error in a change of 13% (15% among films), against a bar of 10% and 69% for predicting no change", "least_change_taken_as_resolved": "17%"}}}, "atoms_in_the_cell": {"Ga": 12, "O": 64, "Ta": 12, "Ti": 8}, "density_g_per_cm3": 5.951, "youngs_modulus_gpa": 69.161, "mean_coordination": 5.219, "mean_bond_length_angstrom": 1.941, "formation_energy_ev_per_atom": -2.766, "static_dielectric_constant": 16.235, "refractive_index": 2.061, "tauc_gap_ev": 4.549, "bulk_modulus_gpa": 72.964, "shear_modulus_gpa": 25.767, "electronic_dielectric_constant": 4.083, "hse06_gap_between_levels_at_gamma_ev": 4.537, "failures": [], "structure_from_the_learned_potential": {"cubic_cell_side_angstrom": 10.755, "positions_angstrom": {"Ga": [[1.748, 4.286, 3.08], [9.898, 2.886, 2.819], [6.773, 2.925, 5.384], [7.558, 3.374, 1.337], [0.404, 7.264, 2.74], [2.336, 6.247, 0.549], [9.825, 2.721, 5.557], [6.016, 3.083, 8.502], [4.603, 8.03, 10.186], [1.612, 7.675, 8.488], [6.603, 7.63, 5.148], [9.203, 6.931, 7.253]], "O": [[1.572, 0.783, 4.286], [5.566, 2.698, 6.779], [7.833, 4.425, 10.636], [10.58, 4.241, 3.945], [6.839, 6.114, 3.844], [8.116, 10.393, 2.964], [5.438, 4.034, 4.638], [7.225, 9.504, 5.405], [9.597, 8.759, 10.07], [9.285, 5.631, 8.718], [9.128, 1.288, 6.577], [5.184, 8.611, 4.331], [8.251, 4.015, 2.945], [3.605, 4.155, 2.644], [3.014, 2.295, 7.09], [6.385, 4.908, 8.169], [10.257, 5.71, 5.937], [1.451, 5.864, 2.119], [9.484, 6.66, 3.085], [10.607, 8.113, 7.459], [3.417, 7.762, 0.793], [5.474, 6.372, 9.798], [1.836, 6.83, 6.814], [8.289, 10.239, 8.294], [10.31, 2.787, 8.978], [10.199, 0.574, 9.978], [2.069, 9.553, 6.121], [4.332, 10.692, 6.11], [3.656, 1.949, 4.713], [1.066, 6.495, 9.907], [0.571, 3.193, 6.396], [0.891, 0.466, 1.168], [4.32, 6.743, 2.949], [6.494, 1.862, 1.545], [1.106, 7.56, 4.365], [9.585, 1.599, 4.104], [5.793, 4.379, 1.555], [5.466, 7.074, 6.502], [5.215, 10.668, 3.107], [6.91, 1.184, 4.856], [1.072, 0.818, 7.355], [3.462, 1.724, 1.543], [7.613, 10.397, 0.204], [0.186, 4.16, 0.274], [9.265, 2.326, 1.159], [5.594, 9.096, 1.294], [3.742, 4.816, 7.105], [1.618, 9.219, 9.52], [3.145, 4.661, 0.095], [5.017, 2.875, 9.978], [1.865, 2.178, 9.884], [8.229, 6.868, 5.665], [3.514, 7.372, 8.721], [7.718, 7.479, 8.281], [10.012, 9.628, 5.087], [2.814, 9.81, 2.619], [1.052, 2.682, 2.215], [8.329, 3.852, 5.609], [1.365, 4.547, 8.166], [7.6, 7.368, 0.073], [7.549, 2.147, 8.865], [2.426, 4.508, 4.889], [0.544, 8.508, 1.464], [5.763, 9.142, 9.379]], "Ta": [[6.733, 0.032, 1.8], [7.43, 5.935, 9.669], [4.309, 8.673, 2.597], [4.222, 3.356, 0.853], [4.775, 6.125, 7.864], [0.277, 2.175, 0.182], [8.764, 5.487, 4.275], [1.257, 5.122, 6.276], [7.628, 8.999, 9.6], [0.302, 9.598, 10.744], [2.53, 0.662, 5.935], [9.027, 1.201, 8.441]], "Ti": [[1.423, 2.412, 8.078], [0.654, 8.559, 5.762], [5.218, 5.199, 3.133], [8.651, 10.724, 4.754], [2.184, 0.821, 2.517], [0.075, 4.92, 9.445], [5.655, 10.499, 4.928], [3.99, 3.345, 5.728]]}}, "structure_relaxed_by_dft": {"cubic_cell_side_angstrom": 10.72, "positions_angstrom": {"Ga": [[1.777, 4.264, 3.063], [9.879, 2.892, 2.804], [6.768, 2.912, 5.339], [7.539, 3.386, 1.323], [0.43, 7.209, 2.757], [2.361, 6.211, 0.529], [9.82, 2.657, 5.517], [6.037, 3.063, 8.452], [4.563, 8.057, 10.119], [1.581, 7.676, 8.463], [6.555, 7.616, 5.14], [9.145, 6.947, 7.248]], "O": [[1.517, 0.791, 4.305], [5.562, 2.67, 6.735], [7.851, 4.425, 10.584], [10.584, 4.243, 3.975], [6.809, 6.086, 3.832], [8.056, 10.336, 2.946], [5.421, 4.013, 4.612], [7.215, 9.494, 5.42], [9.551, 8.725, 10.093], [9.241, 5.638, 8.688], [9.116, 1.188, 6.486], [5.202, 8.61, 4.287], [8.25, 4.006, 2.94], [3.625, 4.112, 2.62], [3.031, 2.264, 7.067], [6.363, 4.907, 8.148], [10.154, 5.72, 5.934], [1.458, 5.82, 2.085], [9.455, 6.651, 3.1], [10.563, 8.127, 7.448], [3.411, 7.756, 0.796], [5.437, 6.38, 9.764], [1.8, 6.788, 6.813], [8.294, 10.186, 8.285], [10.3, 2.771, 8.953], [10.193, 0.561, 9.946], [2.033, 9.485, 6.082], [4.307, 10.632, 6.117], [3.634, 1.91, 4.691], [1.059, 6.479, 9.881], [0.593, 3.179, 6.354], [0.895, 0.466, 1.182], [4.277, 6.732, 2.958], [6.386, 1.924, 1.558], [1.148, 7.316, 4.415], [9.561, 1.562, 4.043], [5.798, 4.429, 1.527], [5.402, 7.048, 6.471], [5.136, 10.674, 3.112], [6.887, 1.18, 4.792], [1.061, 0.829, 7.35], [3.449, 1.686, 1.526], [7.566, 10.452, 0.212], [0.206, 4.148, 0.275], [9.22, 2.309, 1.14], [5.553, 9.139, 1.28], [3.722, 4.761, 7.091], [1.62, 9.215, 9.504], [3.196, 4.636, 0.064], [5.046, 2.835, 9.934], [1.887, 2.184, 9.865], [8.157, 6.852, 5.668], [3.48, 7.371, 8.684], [7.665, 7.49, 8.282], [9.991, 9.493, 4.99], [2.753, 9.761, 2.68], [1.053, 2.67, 2.214], [8.335, 3.82, 5.595], [1.32, 4.546, 8.096], [7.523, 7.379, 0.109], [7.594, 2.153, 8.769], [2.462, 4.477, 4.86], [0.572, 8.481, 1.51], [5.727, 9.186, 9.343]], "Ta": [[6.663, 0.078, 1.815], [7.39, 5.943, 9.642], [4.269, 8.661, 2.579], [4.258, 3.315, 0.85], [4.727, 6.097, 7.841], [0.277, 2.166, 0.186], [8.726, 5.478, 4.29], [1.208, 5.118, 6.174], [7.588, 9.004, 9.632], [0.31, 9.565, 0.027], [2.5, 0.635, 5.927], [9.058, 1.166, 8.372]], "Ti": [[1.465, 2.439, 8.067], [0.647, 8.449, 5.73], [5.203, 5.204, 3.116], [8.641, 10.644, 4.726], [2.179, 0.828, 2.542], [0.065, 4.916, 9.413], [5.63, 10.488, 4.925], [3.973, 3.33, 5.694]]}}, "run_times": ["melt and quench on the learned potential PET-MAD-S 1.6, 6 runs (96 to 97 atoms): 5,336 to 5,586 s each on 4 vCPUs (AMD EPYC).", "r²SCAN+rVV10 relaxation in VASP, 6 runs (96 to 97 atoms): 1,462 to 2,966 s each on 16 vCPUs (AMD EPYC, Intel Xeon).", "r²SCAN response to a field in VASP, 4 runs (96 to 97 atoms): 1,477 to 2,589 s each on 16 vCPUs (AMD EPYC, Intel Xeon).", "r²SCAN+rVV10 force constants in VASP, 4 runs (96 to 97 atoms): 1,020 to 2,153 s each on 16 vCPUs (AMD EPYC, Intel Xeon).", "r²SCAN+rVV10 elastic constants in VASP, 6 runs (96 to 97 atoms): 1,812 to 2,515 s each on 16 vCPUs (AMD EPYC, Intel Xeon).", "HSE06 levels in VASP, 4 runs (96 to 97 atoms): 228 to 449 s each on 16 vCPUs (AMD EPYC, Intel Xeon).", "r²SCAN optical spectrum in VASP, 4 runs (96 to 97 atoms): 672 to 1,589 s each on 16 vCPUs (AMD EPYC).", "r²SCAN response to a field in VASP (again, by damped steps, as the Born charges had missed their sum rule) (97 atoms): 1,890 s on 16 vCPUs (Intel Xeon)."]}